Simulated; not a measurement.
{"formula": "Y2ZnB2", "space_group": "Cmmm", "property": "magnetic ground state among collinear orders", "method": {"name": "r²SCAN", "program": "dft", "known_error": "On metals with no moment on V to Ni or in an f shell in our tests, it told rightly whether a magnet has a net moment or is an antiferromagnet in 4 of 7, gave moments to 7 of 18 that have no magnetic order, and made weak magnets' moments several times too large. Its competing phases and elements may have used any of our builds. Put on one zero, their energies agreed within 0.13 meV per atom in nine of ten, but about one magnetic run in fifty ended in another state."}, "notes": ["The moments are spins alone, and a site's is that within a sphere whose radius is about 0.4 of its atom's shortest bond.", "The polarisation is averaged over about 0.1 eV."], "caution": "Some of these results are doubtful; see the notes after them.", "values": {"magnetic_order": "ferromagnetic", "kind_of_order_is_decided_in_this_method": true, "net_moment_μB_per_formula_unit": 0.53, "magnetisation_T": 0.075, "site_moments_μB": {"Y": 0.08}, "spin_polarisation_at_fermi_level_percent": 2, "list_of_orders": [{"order": "parallel spins", "energy_meV_per_magnetic_atom": -4.1}, {"order": "no moments", "energy_meV_per_magnetic_atom": 0}]}, "structure": {"cell": {"a": 3.227, "b": 13.883, "c": 3.702}, "sites": [["Y", "4i", 0, 0.1348, 0], ["Zn", "2c", 0.5, 0, 0.5], ["B", "4j", 0, 0.2722, 0.5]], "relaxed_in": "r²SCAN", "starting_structure": "a calculated one from the Open Quantum Materials Database"}, "ground_state": {"method": "r²SCAN", "program": "dft", "energy_above_hull_meV_per_atom": 62}, "notes_on_the_results": {"notes": ["By their coarse meshes of k-points, the list's energies can be several meV off.", "DFT often gives a metal weak moments that the real one lacks, so this one's may not be real.", "This is the lowest state found from eight collinear starts. The list's distances and energies, per Y, are from rougher runs with fewer k-points, on the structure relaxed from parallel spins. With the two compared states relaxed and with the full k-points, the best other state lies 4.2 meV per Y higher."]}}